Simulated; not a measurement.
{"formula": "LaYAuZn", "space_group": "F-43m", "property": "relaxed structure and formation energy", "method": {"name": "r²SCAN", "program": "our DFT code", "known_error": "On alloys and other crystals with few anions or none in our tests, it missed measured formation enthalpies by 0.05 eV per atom and volumes by 1.5% on average. Its competing phases and elements may have used any of our builds. Put on one zero, their energies agreed within 0.13 meV per atom in nine of ten, but about one magnetic run in fifty ended in another state."}, "notes": ["A learned potential took the relaxation's first steps, and DFT finished it. No distortion of lower symmetry was looked for, except any that an order of spins or orbitals brings, so the crystal may be unstable against one.", "The values with spin–orbit coupling rest on a further run, with no atom moved. All the others leave it out. In our tests on six compounds, our DFT code and VASP differed by 0.01 eV per atom on average in the coupling's effect on the formation energy.", "The hull is built from a list of measured and predicted phases of these elements, in the same method. Most of those were relaxed by a learned potential and then loosely by DFT, which in a few left the potential's cell as it was.", "In our tests the cohesive energies of 22 transition metals missed by 0.4 eV per atom on average, and a compound carries its elements' errors in proportion.", "The states at the Fermi level are averaged over about 0.1 eV.", "Our list of phases has no other structure of this formula, so none was compared."], "values": {"formation_energy_eV_per_atom": -0.577, "energy_above_hull_meV_per_atom": 69, "cohesive_energy_eV_per_atom": 3.81, "band_gap_eV": 0.0, "states_at_fermi_level_per_eV_per_atom": 0.6, "unenhanced_sommerfeld_coefficient_mJ_per_K2_per_mol_of_atoms": 1.42, "density_g_per_cm3": 8.16, "volume_Å3_per_atom": 24.93, "magnetic_order": "none", "formation_energy_with_spin_orbit_eV_per_atom": -0.59, "band_gap_with_spin_orbit_eV": 0.0, "states_at_fermi_level_with_spin_orbit_per_eV_per_atom": 0.64, "dimensions_of_bonding": 3, "is_polar": false, "nearest_neighbours_Å": {"La–Zn": 3.19, "Y–Au": 3.19}, "neighbours": {"La": "4 Zn at 3.19 Å, 4 Au at 3.19 Å and 6 Y at 3.68 Å", "Y": "4 Au at 3.19 Å, 4 Zn at 3.19 Å and 6 La at 3.68 Å", "Au": "4 Y at 3.19 Å and 4 La at 3.19 Å", "Zn": "4 La at 3.19 Å and 4 Y at 3.19 Å"}, "shortest_distances_of_other_pairs_Å": {"Au–Zn": 3.68}, "lowest_mixture_of_other_formulas": [{"formula": "YZn2", "space_group": "Imma", "share_of_atoms": 0.375, "formation_energy_eV_per_atom": -0.453, "structure_is_by_analogy": true}, {"formula": "LaAu", "space_group": "Cmcm", "share_of_atoms": 0.25, "formation_energy_eV_per_atom": -0.9, "structure_is_from": "the Materials Project"}, {"formula": "La2Au", "space_group": "Pnma", "share_of_atoms": 0.188, "formation_energy_eV_per_atom": -0.632, "structure_is_from": "the Materials Project"}, {"formula": "Y2Au", "space_group": "Pnma", "share_of_atoms": 0.188, "formation_energy_eV_per_atom": -0.709, "structure_is_from": "the Materials Project"}], "energy_above_that_mixture_meV_per_atom": 69}, "structure": {"cell": {"a": 7.362}, "sites": [["La", "4a", 0, 0, 0], ["Y", "4b", 0.5, 0.5, 0.5], ["Au", "4c", 0.25, 0.25, 0.25], ["Zn", "4d", 0.75, 0.75, 0.75]], "relaxed_in": "r²SCAN", "before_relaxation": {"source": "a calculated one from the Alexandria database", "space_group": "F-43m", "cell": {"a": 7.389}, "sites": [["La", "4a", 0, 0, 0], ["Y", "4b", 0.5, 0.5, 0.5], ["Au", "4c", 0.25, 0.25, 0.25], ["Zn", "4d", 0.75, 0.75, 0.75]]}}, "notes_on_the_results": {"notes": ["The formation energy is relative to double hcp La, hcp Y (ferromagnetic in r²SCAN, unlike the real metal; the moments lower that metal by about 40 meV per Y atom), fcc Au and hcp Zn.", "No lower state came from starting with parallel or opposed spins."]}, "run_times": {"relaxation_and_ground_state": ["The learned potential PET-MAD, first guess at the structure, which DFT may not use (4 atoms): 11 s on 4 vCPUs (Intel Xeon).", "Our DFT code, r²SCAN single point, 14 runs: from 4 s (4 atoms, 7×7×7 k-mesh, light settings) to 48 s (8 atoms, 216 k-points, spin-polarised, light settings) on 4 vCPUs, summing to 4.0 min.", "Our DFT code, r²SCAN relaxation, 2 runs (4 atoms, 4 steps): 11 s (7×7×7 k-mesh) and 46 s (13×13×13 k-mesh) on 4 vCPUs (Intel Xeon).", "Our DFT code, r²SCAN single point with band energies (4 atoms, 432 k-points, bands at 96 k-points): 7 s on 4 vCPUs (AMD EPYC).", "Our DFT code, r²SCAN single point with density of states (4 atoms, 11×11×11 k-mesh): 9 s on 4 vCPUs (AMD EPYC).", "Our DFT code, r²SCAN+SOC single point with density of states (4 atoms, 11×11×11 k-mesh): 16 s on 16 vCPUs (Intel Xeon).", "Together these used 26 vCPU-minutes."]}}